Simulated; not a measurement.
{"formula": "Fe2TaSn", "space_group": "Fm-3m", "property": "magnetic ground state among collinear orders", "method": {"name": "r²SCAN", "program": "dft", "known_error": "On metals of V to Ni other than oxides and halides in our tests, it told rightly whether a magnet has a net moment or is an antiferromagnet in 82 of 96, made strong magnets' net moments 14% too large on average, and gave moments to 13 of 22 that have no magnetic order. Its competing phases and elements may have used any of our builds. Put on one zero, their energies agreed within 0.13 meV per atom in nine of ten, but about one magnetic run in fifty ended in another state."}, "notes": ["The moments are spins alone, and a site's is that within a sphere whose radius is about 0.4 of its atom's shortest bond.", "The values with spin–orbit coupling rest on a further run, with no atom moved and the spins started along c. All the others leave it out.", "r²SCAN puts the magnetic metals Cr, Fe and Co too low in energy beside many of their compounds, so one that has been made can seem unstable, most of all where that element is among its competing phases. r²SCAN puts grey tin, the reference for Sn, about 0.1 eV per atom too far below white tin, the metal (against the real difference in Mehl et al., arXiv:2010.07168). So a metal's formation energy can be about 0.1 eV too high for each Sn atom, as our fit to measured intermetallics also finds, with a wide scatter. That changes its energy above the hull only where elemental Sn is a competing phase.", "Plain r²SCAN's moments in the antiferromagnetic metals that we tested were about right where the measured ones are large, but 1 to 2 μB too high where those are about 2 μB or less. Plain r²SCAN also gives moments, small or large, to many metals that have no magnetic order."], "caution": "Some of these results are doubtful; see the notes after them.", "structure": {"cell": {"a": 6.17}, "sites": [["Fe", "8c", 0.25, 0.25, 0.25], ["Ta", "4a", 0, 0, 0], ["Sn", "4b", 0.5, 0.5, 0.5]], "relaxed_in": "r²SCAN", "starting_structure": "a calculated one from the Alexandria database"}, "values": {"magnetic_order": "antiferromagnetic", "kind_of_order_is_decided_in_this_method": true, "net_moment_μB_per_formula_unit": 0.0, "site_moments_μB": {"Fe": [1.92, -1.92]}, "with_spin_orbit": {"sizes_of_spin_moments_μB": {"Fe": 1.92}}, "without_it_on_the_same_k_points": {"sizes_of_spin_moments_μB": {"Fe": 1.92}}, "list_of_orders": [{"order": "the ground state's order (spins opposed in 1/3 of the Fe–Fe pairs at 3.10 Å)", "energy_meV_per_magnetic_atom": -156}, {"order": "spins opposed in half of the Fe–Fe pairs at 3.10 Å", "energy_meV_per_magnetic_atom": -126}, {"order": "spins opposed in 2/3 of the Fe–Fe pairs at 3.10 Å", "energy_meV_per_magnetic_atom": -5.4}, {"order": "parallel spins", "energy_meV_per_magnetic_atom": 0}, {"order": "spins opposed in all of the Fe–Fe pairs at 3.10 Å", "energy_meV_per_magnetic_atom": 71}]}, "ground_state": {"method": "r²SCAN", "program": "dft", "energy_above_hull_meV_per_atom": 51}, "notes_on_the_results": {"notes": ["By their coarse meshes of k-points, the list's energies can be several meV off.", "Spins are opposed in 1/3 of the Fe–Fe pairs at 3.08 Å and in 2/3 at 4.36 Å. The spins form alternating (100) layers, 3.1 Å apart.", "This is the lowest state found from 13 collinear starts. The list's distances and energies, per Fe, are from rougher runs with fewer k-points, on the structure relaxed from parallel spins. With the two compared states relaxed and with the full k-points, this state lies 167 meV per Fe below parallel spins. The list leaves out further states, from +2.5 up.", "In its magnetic order, a distortion strains the crystal by up to 1.9%, which is averaged out in the structure that is given."]}}